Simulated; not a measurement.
{"guest": "Ge", "face": "Al₃Ti(110)", "about": "Ge in place of Ti, from the face inwards. That bears on whether it gathers at the face of a growing film of Al3Ti, or is buried in it. The face was cut from the crystal with a = 3.83, c = 8.61 Å, with Al outermost.", "method": "Plane-wave PAW DFT in VASP 6.6.1, with its usual datasets at 450 eV. rev-vdW-DF2 made the structures, from the proposals of the learned potential PET-MAD. RPBE, BEEF-vdW and r²SCAN+rVV10 are single points on those, with all lengths scaled to each one's own lattice. The face is an ideal one, in a small cell with no other defect, and energies are electronic unless they say otherwise. The slab is Al42Ti12, 10.8 Å thick with its lowest 18 atoms held, in a cell of 0.70 nm² by 24.3 Å. Its k-mesh is 3×3 for structures and 4×4 shifted for energies, which are extrapolated from a Gaussian smearing of 0.2 eV, and have a dipole correction. The slab's runs have no spin, and each state was tested for a magnet from one start in rev-vdW-DF2. Against rev-vdW-DF2's, lengths are +1.0% in RPBE, +0.1% in BEEF-vdW, -0.4% in r²SCAN+rVV10. The guest is counted from solid Ge, and the atom that it replaces from solid Ti, which needn't be in equilibrium with this compound.", "search": "One Ti atom was replaced in each of 2 of its planes. At each site, PET-MAD relaxed 32 starts up to 1.5 Å off the site, and DFT the lowest one or two that stayed within 2.4 Å of it and left the other atoms on theirs. Any structure in which whole planes of the film had slid was set aside, even if lower, since these values are for the unfaulted film. The guest may be lower between the atoms, on top of the face, or where a neighbour has filled the site, none of which is sought here, and nor is any barrier.", "known_errors": ["Our check against measurements, mostly quoted ones, had only lone atoms in pure metals, with no halogen and only two on a lattice site. It added the interstitials' zero-point energies. For the deepest H's energy against the enthalpy of solution in the bulk, in 14 cases (H), rev-vdW-DF2 was off by a mean 0.11 eV (24% of their mean size), and by 21% in the changes between them, which met our mark. The first figure is 42% in RPBE, 52% in BEEF-vdW and 23% in r²SCAN+rVV10. For the face's state against the deepest, beside the enthalpy of segregation, in 15 cases (C, S, Si and H), rev-vdW-DF2 was off by a mean 0.29 eV (23% of their mean size), and by 56% in the changes between them, which missed our mark. The first figure is 25% in RPBE, 25% in BEEF-vdW and 30% in r²SCAN+rVV10. Those on a lattice site were off by 0.70 eV (50%) and 0.75 eV (79%), against measurements that we had marked beforehand as weak.", "In random samples, the differences between a case's states and tops moved by a mean 0.01 eV (1% of their mean size) and at most 0.10 eV, in 174 cases, with two more k-points each way in rev-vdW-DF2. Lone atoms' formation energies then moved by a mean 0.01 eV (1% of their mean size) and at most 0.14 eV, in 171 cases. The Bader charges' grid wasn't tested.", "Our DFT code, a second code with its own datasets, differed on the energies between states and tops by a mean 0.02 eV (1% of their mean size) and at most 0.14 eV, in 122 cases, and in r²SCAN+rVV10 by a mean 0.02 eV (1% of their mean size) and at most 0.15 eV, in 122 cases. It didn't repeat the formation energies.", "On lattice sites, a larger slab moved those differences in rev-vdW-DF2 by a mean 0.11 eV (13% of their mean size) and at most 0.53 eV, in 18 cases, and the formation energies by a mean 0.09 eV (5% of their mean size) and at most 0.59 eV, in 20 cases.", "Between the atoms, a larger slab moved those differences in rev-vdW-DF2 by a mean 0.08 eV (4% of their mean size) and at most 0.37 eV, in 9 cases, and the formation energies by a mean 0.05 eV (4% of their mean size) and at most 0.20 eV, in 9 cases.", "With three times the starts, on the same potential, 1 of 119 states and 1 of 15 tops were new or over 0.05 eV lower."], "sites": [{"site_under_the_outermost_atoms_Å": 1.3, "the_guest_lies": "beside or over the vacancy, rather than in it", "formation_energy_eV": {"rev-vdW-DF2": 1.89, "RPBE": 1.95, "BEEF-vdW": 2.03, "r²SCAN+rVV10": 2.32, "range": "0.43 eV, 21% of their mean size", "signs": "agree"}, "energy_over_that_at_4.0_Å_eV": {"rev-vdW-DF2": -0.04, "RPBE": -0.02, "BEEF-vdW": -0.11, "r²SCAN+rVV10": 0.0, "range": "0.11 eV, of values near zero", "signs": "too near zero to tell"}, "in_rev-vdW-DF2": {"move_off_the_site_Å": 1.44, "height_over_the_clean_face's_outermost_atoms_Å": 0.19, "nearest_neighbours_Å": {"Al": [2.71, 2.71, 2.71, 2.72, 2.89, 2.89]}, "bader_charge_e": -1.07, "largest_move_of_a_film_atom_Å": 0.23, "it_and_its_neighbours_Å": "Ge 0.00 0.00 0.19; Al -0.13 -2.71 0.13; Al 2.31 -1.42 0.13; Al -2.31 1.42 0.13; Al 0.12 2.71 0.13; Al -2.24 -1.18 -1.20; Al 2.24 1.19 -1.20"}}, {"site_under_the_outermost_atoms_Å": 4.0, "the_guest_lies": "beside or over the vacancy, rather than in it", "formation_energy_eV": {"rev-vdW-DF2": 1.93, "RPBE": 1.97, "BEEF-vdW": 2.14, "r²SCAN+rVV10": 2.32, "range": "0.39 eV, 19% of their mean size", "signs": "agree"}, "in_rev-vdW-DF2": {"move_off_the_site_Å": 1.4, "height_over_the_clean_face's_outermost_atoms_Å": -2.63, "nearest_neighbours_Å": {"Al": [2.58, 2.67, 2.67, 2.67, 2.67, 2.95, 2.95], "Ti": [2.99, 2.99]}, "bader_charge_e": -1.38, "largest_move_of_a_film_atom_Å": 1.06, "it_and_its_neighbours_Å": "Ge 0.00 0.00 -2.63; Al 0.00 0.00 -0.05; Al 0.18 2.66 -2.59; Al 2.30 -1.35 -2.59; Al -2.30 1.35 -2.59; Al -0.18 -2.66 -2.59; Al 2.32 1.23 -3.96; Al -2.32 -1.23 -3.96; Ti 2.30 1.22 -1.16; Ti -2.30 -1.22 -1.16"}}], "run_times": ["rev-vdW-DF2 single points on a crystal at several volumes in VASP, 3 runs (2 to 4 atoms): 539 to 756 s each on 16 vCPUs (AMD EPYC).", "RPBE single points on a crystal at several volumes in VASP, 3 runs (2 to 4 atoms): 40 to 63 s each on 16 vCPUs (AMD EPYC).", "BEEF-vdW single points on a crystal at several volumes in VASP, 3 runs (2 to 4 atoms): 414 to 553 s each on 16 vCPUs (AMD EPYC).", "r²SCAN+rVV10 single points on a crystal at several volumes in VASP, 3 runs (2 to 4 atoms): 160 to 242 s each on 16 vCPUs (AMD EPYC).", "a search with the learned potential PET-MAD, 3 runs (54 atoms): 29 to 60 s each on 16 vCPUs (AMD EPYC).", "rev-vdW-DF2 relaxation of a slab in VASP, with the learned potential PET-MAD choosing the steps, 4 runs (54 atoms): 550 to 903 s each on 16 vCPUs (AMD EPYC, Intel Xeon).", "rev-vdW-DF2 single point on a slab in VASP, with Bader's charges by critic2, 3 runs (54 atoms): 502 to 1,061 s each on 16 vCPUs (AMD EPYC, Intel Xeon).", "RPBE, BEEF-vdW and r²SCAN+rVV10 single points on a slab in VASP, 3 runs (54 atoms): 2,320 to 2,493 s each on 16 vCPUs (AMD EPYC, Intel Xeon).", "rev-vdW-DF2 test for spin in VASP, 3 runs (54 atoms): 953 to 3,186 s each on 16 vCPUs (AMD EPYC)."]}